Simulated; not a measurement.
{"formula": "CaBe(PO4)F", "space_group": "P2_1/c", "property": "dielectric response", "method": {"name": "r²SCAN perturbation theory, at 0 K", "program": "dft", "known_error": "In our tests against measurements, in r²SCAN, electronic permittivities of main-group and closed-shell compounds were typically 4% too high (65 crystals), and static ones under 20 were 4% off (85, mostly measured at room temperature)."}, "notes": ["The indices and the reflectance, at normal incidence, hold well below the gap and above the vibrations, and the polarisability is by Clausius and Mossotti's relation. A single permittivity is a mean over directions, and the single index and the reflectance follow from the mean electronic permittivity. The principal indices are listed lowest first, and the birefringence is their spread.", "Tensors have x along a and y in the plane of a and b, and a Born tensor is that of the atom at its site's listed position, with a row for each direction of the field. An element's sites are numbered in the structure's order.", "The listed frequencies are harmonic, at Γ and transverse, with each degenerate set given once. Stability away from Γ wasn't calculated.", "The remaining notes are on the crystal's structure and ground state.", "The gap in r²SCAN is typically 20 to 30% too narrow, by our tests."], "values": {"static_permittivity": 6.97, "electronic_permittivity": 2.57, "ionic_permittivity": 4.4, "refractive_index": 1.6, "principal_refractive_indices": [1.587, 1.604, 1.617], "birefringence": 0.029, "reflectance_below_the_gap": 0.054, "electronic_polarisability_Å3_per_formula_unit": 7.24, "static_permittivity_tensor": [[6.65, 0, 0.1], [0, 7.4, 0], [0.1, 0, 6.86]], "electronic_permittivity_tensor": [[2.52, 0, -0.01], [0, 2.57, 0], [-0.01, 0, 2.61]], "born_charges_e": [{"site": "Ca", "mean": 2.48, "tensor": [[2.59, 0.07, -0.08], [-0.1, 2.39, 0.07], [-0.05, 0.05, 2.44]]}, {"site": "Be", "mean": 1.89, "tensor": [[1.5, 0.08, -0.02], [0.06, 2.1, -0.03], [0.05, -0.05, 2.06]]}, {"site": "P", "mean": 3.48, "tensor": [[3.22, 0.16, 0.09], [0, 3.53, 0.09], [-0.01, 0.13, 3.69]]}, {"site": "O1", "mean": -1.65, "tensor": [[-1.77, -0.56, -0.27], [-0.59, -1.67, -0.12], [-0.28, -0.14, -1.51]]}, {"site": "O2", "mean": -1.69, "tensor": [[-1.55, -0.19, -0.36], [-0.21, -1.48, -0.33], [-0.33, -0.29, -2.05]]}, {"site": "O3", "mean": -1.7, "tensor": [[-1.29, -0.11, 0.28], [-0.19, -2.33, 0.5], [0.31, 0.46, -1.48]]}, {"site": "O4", "mean": -1.68, "tensor": [[-1.41, 0.01, 0.45], [0.05, -1.43, 0.39], [0.46, 0.38, -2.18]]}, {"site": "F", "mean": -1.13, "tensor": [[-1.31, 0.03, -0.11], [0.04, -1.1, -0.11], [-0.15, -0.13, -0.97]]}], "infrared_active_frequencies_cm-1": [133, 141, 145, 165, 187, 201, 209, 217, 228, 228, 242, 250, 252, 261, 271, 298, 303, 341, 363, 407, 415, 445, 458, 479, 512, 542, 549, 564, 566, 617, 625, 724, 735, 784, 793, 801, 821, 971, 998, 1024, 1026, 1075, 1092, 1111, 1152], "permittivity_that_each_adds": [0.25, 0.23, 0.04, 0.01, 0.01, 0.53, 0.32, 0.15, 0.05, 0.83, 0.26, 0.0, 0.1, 0.04, 0.01, 0.07, 0.01, 0.0, 0.11, 0.05, 0.03, 0.0, 0.07, 0.02, 0.0, 0.16, 0.11, 0.0, 0.06, 0.0, 0.02, 0.13, 0.02, 0.11, 0.01, 0.04, 0.1, 0.04, 0.09, 0.1, 0.03, 0.04, 0.03, 0.09, 0.0], "other_optical_frequencies_cm-1": [120, 124, 141, 162, 167, 171, 177, 194, 202, 205, 209, 220, 222, 237, 244, 267, 278, 280, 297, 305, 330, 331, 338, 421, 450, 450, 516, 517, 539, 556, 573, 586, 592, 612, 749, 753, 767, 769, 842, 868, 973, 1003, 1013, 1029, 1038, 1085, 1125, 1143], "highest_polar_longitudinal_frequency_cm-1": 1190}, "measured": ["Measured: refractive index 1.578 (herderite, at 589 nm, middle principal value).", "Measured: refractive index 1.589 (herderite, at 589 nm, greatest principal value)."], "structure": {"cell": {"a": 4.741, "b": 7.668, "c": 9.728, "beta": 91.18}, "sites": [["Ca", "4e", 0.0041, 0.1113, 0.1704], ["Be", "4e", 0.4552, 0.0864, 0.6618], ["P", "4e", 0.4757, 0.7293, 0.5813], ["O", "4e", 0.2464, 0.601, 0.5395], ["O", "4e", 0.3179, 0.1546, 0.8067], ["O", "4e", 0.3394, 0.6079, 0.1464], ["O", "4e", 0.348, 0.2178, 0.5434], ["F", "4e", 0.2158, 0.5937, 0.8255]], "relaxed_in": "r²SCAN", "starting_structure": "a calculated one from the Materials Project"}, "ground_state": {"method": "r²SCAN", "program": "dft", "energy_above_hull_meV_per_atom": 0, "magnetic_order": "none"}, "notes_on_the_results": {"notes": ["Of the 4.40 that the ions add to the mean permittivity, 0.83 comes from the vibration at 228 cm⁻¹ (kinetic energy 62% Ca, 20% O and 14% F) and 0.53 from that at 201 cm⁻¹ (62% Ca and 22% O). The lowest vibration that adds 0.1 or more is at 133 cm⁻¹ (62% Ca and 30% O), and adds 0.25. The polar vibrations' mean frequency, weighted by what each adds and taken over inverse squares, is 234 cm⁻¹.", "The lowest optical vibration's kinetic energy is 49% Ca, 25% F and 20% O, and the highest one's 61% O and 38% P.", "The structure's symmetry forbids piezoelectricity."]}, "run_times": {"this_property": ["r²SCAN DFPT Γ-point phonons, permittivity and Born charges with their ground state (32 atoms, 36 k-points, further k-points of its own for the field's response): 56 s on 16 vCPUs (AMD EPYC)."]}}